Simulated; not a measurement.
{"formula": "Y2PdSi2", "space_group": "P4/mbm", "property": "relaxed structure and formation energy", "method": {"name": "r²SCAN", "program": "dft", "known_error": "On alloys and other crystals with few anions or none in our tests, it missed measured formation enthalpies by 0.05 eV per atom and volumes by 1.5% on average. Its competing phases and elements may have used any of our builds. Put on one zero, their energies agreed within 0.13 meV per atom in nine of ten, but about one magnetic run in fifty ended in another state."}, "notes": ["A learned potential took the relaxation's first steps, and DFT finished it. No distortion of lower symmetry was looked for, except any that an order of spins or orbitals brings, so the crystal may be unstable against one.", "The hull is built from a list of measured and predicted phases of these elements, in the same method. Most of those were relaxed by a learned potential and then loosely by DFT, which in a few left the potential's cell as it was.", "In our tests the cohesive energies of 22 transition metals missed by 0.4 eV per atom on average, and a compound carries its elements' errors in proportion.", "The states at the Fermi level are averaged over about 0.1 eV.", "The formation energy is relative to hcp Y (ferromagnetic in r²SCAN, unlike the real metal; the moments lower that metal by about 40 meV per Y atom), fcc Pd (ferromagnetic in r²SCAN, unlike the real metal; the moments lower that metal by about 10 meV per Pd atom) and diamond Si."], "values": {"formation_energy_eV_per_atom": -0.912, "energy_above_hull_meV_per_atom": 79, "cohesive_energy_eV_per_atom": 5.25, "band_gap_eV": 0.0, "states_at_fermi_level_per_eV_per_atom": 0.59, "unenhanced_sommerfeld_coefficient_mJ_per_K2_per_mol_of_atoms": 1.39, "density_g_per_cm3": 5.76, "volume_Å3_per_atom": 19.63, "magnetic_order": "none", "dimensions_of_bonding": 3, "is_polar": false, "nearest_neighbours_Å": {"Si–Si": 2.49, "Pd–Si": 2.59, "Y–Si": 2.88}, "neighbours": {"Y": "6 Si (2 at 2.88 and 4 at 3.02 Å), 5 Y (1 at 3.25 and 4 at 3.47 Å) and 4 Pd at 3.31 Å", "Pd": "4 Si at 2.59 Å and 8 Y at 3.31 Å", "Si": "1 Si at 2.49 Å, 2 Pd at 2.59 Å and 6 Y (2 at 2.88 and 4 at 3.02 Å)"}, "lowest_mixture_of_other_formulas": [{"formula": "Y3PdSi3", "space_group": "C2/m", "share_of_atoms": 0.7, "formation_energy_eV_per_atom": -0.965, "structure_is_from": "Alexandria"}, {"formula": "YPdSi", "space_group": "Pmmn", "share_of_atoms": 0.3, "formation_energy_eV_per_atom": -1.052, "structure_is_from": "the Materials Project"}], "energy_above_that_mixture_meV_per_atom": 79}, "structure": {"cell": {"a": 6.641, "c": 4.451}, "sites": [["Y", "4g", 0.173, 0.673, 0], ["Pd", "2b", 0, 0, 0.5], ["Si", "4h", 0.3673, 0.8673, 0.5]], "relaxed_in": "r²SCAN", "before_relaxation": {"source": "a calculated one from the Alexandria database", "space_group": "P4/mbm", "cell": {"a": 6.674, "c": 4.442}, "sites": [["Y", "4g", 0.1732, 0.6732, 0], ["Pd", "2b", 0, 0, 0.5], ["Si", "4h", 0.3675, 0.8675, 0.5]]}}, "notes_on_the_results": {"notes": ["Another structure of this formula, one from Alexandria in space group C2/m, lies 74 meV per atom below the crystal. That structure has a formation energy of −0.986 eV per atom and 20.0 Å³ per atom, and is listed with 10 atoms in its primitive cell. On its own mesh of k-points, that structure's gap is zero in r²SCAN.", "No lower state came from starting with parallel spins."]}, "run_times": {"relaxation_and_ground_state": ["The learned potential PET-MAD, first guess at the structure, which DFT may not use (10 atoms): 13 s on 4 vCPUs (Intel Xeon).", "r²SCAN single point, 5 runs (10 atoms): from 6 s (160 k-points, light settings) to 11 s (448 k-points) on 4 vCPUs (AMD EPYC), summing to 46 s.", "r²SCAN relaxation (10 atoms, 192 k-points, 4 steps): 15 s on 4 vCPUs (AMD EPYC).", "r²SCAN single point with band energies (10 atoms, 216 k-points, bands at 128 k-points): 13 s on 16 vCPUs (Intel Xeon).", "Together these used 8.4 vCPU-minutes."]}}